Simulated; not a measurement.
{"formula": "Co2AlB2", "space_group": "Cmmm", "property": "altermagnetism and spin splitting", "method": {"name": "r²SCAN", "program": "dft", "known_error": "Its classing of a given order agreed with a second analysis for all 137 antiferromagnets in our tests, so it is as sure as the calculated order and structure."}, "notes": ["The remaining notes are on the crystal's structure and ground state.", "r²SCAN puts the magnetic metals Cr, Fe and Co too low in energy beside many of their compounds, so one that has been made can seem unstable, most of all where that element is among its competing phases.", "r²SCAN can give a metal moments that are too large, or that the real one lacks, and can choose the wrong order."], "values": {"is_altermagnet": false, "largest_spin_moment_within_a_sphere_μB": 0.54}, "structure": {"cell": {"a": 2.952, "b": 11.223, "c": 2.669}, "sites": [["Co", "4i", 0, 0.1459, 0], ["Al", "2c", 0.5, 0, 0.5], ["B", "4j", 0, 0.2932, 0.5]], "relaxed_in": "r²SCAN", "starting_structure": "a calculated one from the Open Quantum Materials Database"}, "ground_state": {"method": "r²SCAN", "program": "dft", "energy_above_hull_meV_per_atom": 69, "magnetic_order": "antiferromagnetic"}, "notes_on_the_results": {"notes": ["In the calculated order, spins are parallel out to 2.67 Å, and opposed in half of the Co–Co pairs at 2.76 Å and in all at 2.95 Å. The real crystal's pattern can be another.", "It isn't an altermagnet, since a translation takes one spin's atoms to the other's, which makes the two spins' bands the same at every k-point. None of the orders that were searched is one."]}}